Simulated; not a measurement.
{"formula": "Cd2Re2O7", "space_group": "Fd-3m", "property": "the elastic constants, and the bulk, shear and Young's moduli, in HSE06+D3", "method": {"name": "small strains in HSE06, starting from the crystal as relaxed in HSE06+D3", "program": "dft", "run_in": "HSE06+D3", "in_general": "The crystal is relaxed in HSE06, with D3 dispersion if its ground state is in HSE06+D3 or has layers, chains or molecules, and strained slightly along each independent direction, in its magnetic order. Each cell's atoms are relaxed on a coarse k-mesh, and r²SCAN's change of stress on a fine one corrects for that, except in magnetic, correlated or nearly gapless insulators. The moduli are Hill's means at 0 K. The DFT code relaxes the crystal and each strained cell's atoms, and gives the stresses. Our own scripts combine them and fit the constants.", "caveats": ["Those differ slightly, which adds to the error of any difference between the runs, and can by itself fail a check."]}, "caution": "Some of these results are doubtful; see the notes after them.", "structure": {"origin_choice": 2, "cell": {"a": 10.149}, "sites": [["Cd", "16c", 0, 0, 0], ["Re", "16d", 0.5, 0.5, 0.5], ["O", "8a", 0.125, 0.125, 0.125], ["O", "48f", 0.4302, 0.125, 0.125]], "relaxed_in": "HSE06+D3", "starting_structure": "a measured one from the Crystallography Open Database"}, "values": {"bulk_modulus_in_HSE06+D3_in_GPa": null, "shear_modulus_in_HSE06+D3_in_GPa": null, "Young's_modulus_in_HSE06+D3_in_GPa": null}, "notes_on_the_results": {"notes": ["There are no reliable elastic constants in HSE06+D3. A strained cell lies 3.4 meV per atom lower than it would if its stress were linear in the strain, so the stresses give no reliable elastic constants. That can happen where a strain lets an open shell's orbitals or spins settle into another state, or where the crystal is near an instability.", "A linear fit to the stresses all the same gives, in GPa, C₁₁ = 312, C₁₂ = 141, C₄₄ = 88.5 (atoms relaxed under strains of about 2%). Hill's mean of those gives a bulk modulus of 198 GPa and a shear modulus of 87.2 GPa. These numbers may be far off, and don't count as results."]}, "run_times": {"this_calculation": ["r²SCAN+rVV10 relaxation in a fixed cell for the elastic constants, 3 runs (22 atoms, 8×8×8 k-mesh, spin-polarised): from 43 s (3 steps) to 6.1 min (5 steps) on 16 vCPUs, summing to 13 min.", "HSE06+D3 relaxation in a fixed cell for the elastic constants, 3 runs (22 atoms, 16 k-points, spin-polarised): from 95 s (2 steps) to 5.7 min (6 steps) on 16 vCPUs, summing to 13 min.", "r²SCAN+rVV10 single point for the elastic constants, 5 runs (22 atoms, spin-polarised): from 13 s (16 k-points) to 21 s (3×3×3 k-mesh) on 4 vCPUs (AMD EPYC), summing to 90 s.", "r²SCAN+rVV10 single point for the elastic constants, 3 runs (22 atoms, 8×8×8 k-mesh, spin-polarised): 31 s to 1.8 min each on 16 vCPUs (Intel Xeon), summing to 4.0 min.", "HSE06+D3 single point for the elastic constants, 2 runs (22 atoms, 3×3×3 k-mesh, spin-polarised): 3.0 to 5.5 min each on 16 vCPUs (Intel Xeon).", "Together these used 10 vCPU-hours."]}}